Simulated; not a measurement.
{"formula": "InN", "space_group": "F-43m", "property": "point defect", "of": {"defect": "P on N's site"}, "method": {"name": "r²SCAN supercell at one k-point, searched from several starting structures in PBEsol, corrected for its size, and set against HSE06's band edges", "program": "VASP 6.6.1, with our DFT code for the band edges and the permittivity, and pydefect 0.10.1 for the correction", "known_error": "This sort of defect wasn't checked systematically, but donors' levels deeper than 0.1 eV were 0.4 eV from measured ones on average, and anion vacancies' 0.6 eV; formation energies were 0.5 eV off for Schottky and Frenkel pairs, nearly all in halides, and a like calculation of neutral oxygen vacancies was 0.8 eV off; those tests had no host whose gap r²SCAN closes."}, "notes": ["Charges from +4 to −2 were calculated, in a supercell of 54 atoms whose images lie 10.6 Å apart. There, at one mean-value k-point, away from Γ, VASP relaxed 23 defect structures with PBEsol, and then, with r²SCAN, the best at each charge that the defect held. A relaxation stops, often at its first step in the second functional, once it is predicted to gain under 4 meV more in the first or 8 meV in the second, and that gain is counted. One that runs out of steps may have up to 50 meV left. The size correction (after Kumagai and Oba) uses a static permittivity of 12.7, from our DFT code's perturbation theory with r²SCAN. That functional gives this crystal next to no gap, so the permittivity is a rough one, from a coarse k-mesh that avoids the points of high symmetry, and with the response to a field in HSE06."], "caution": "Some of these results are doubtful; see the notes after them.", "structure": {"cell": {"a": 4.999}, "sites": [["In", "4a", 0, 0, 0], ["N", "4c", 0.25, 0.25, 0.25]], "relaxed_in": "r²SCAN", "starting_structure": "a calculated one from the Open Quantum Materials Database"}, "values": {"host_band_gap_eV": 0.47, "stable_charges": [0], "transition_levels": [], "formation_energy_with_fermi_level_at_valence_band_top_eV": {"+4": 3.03, "+3": 2.54, "+2": 2.59, "+1": 2.1, "0": 2.06}, "formation_energy_with_fermi_level_in_mid_gap_eV": 2.06, "growth_for_these_energies": {"chemical_potentials_from_elements_at_0_K_eV": {"P": -1.35, "N": -0.17}, "in_equilibrium_with": ["elemental In", "solid In₃P₆N₁₃ from our own calculations"]}}, "ground_state": {"method": "r²SCAN", "program": "our DFT code", "energy_above_hull_meV_per_atom": 13, "magnetic_order": "none"}, "notes_on_the_results": {"notes": ["Aligned by the mean electrostatic potential, HSE06's valence-band top lies 0.46 eV below r²SCAN's, and its conduction-band bottom level with r²SCAN's, whose gap is 0.00 eV with the supercell's settings. Since its bands meet or nearly do, r²SCAN's edges needn't be the same states as HSE06's, so whatever rests on them is rough. Unless it is said below, a deep level stays put while those edges move, so its depth changes by that edge's shift.", "The defect is neutral at every Fermi level, with no level in the gap. No positive state was found to be stable in the gap (though the crossing (+1/0) lies only 0.04 eV inside the valence band).", "At a charge of 0, it has 4 In at 2.41 Å, where N had 4 In at 2.16 Å.", "At a charge of +2 it or the atoms near it can rearrange, but the best such structure that was found misses being stable by 0.53 eV where it comes nearest: it has 1 N at 1.80 Å, where N had 4 In at 2.16 Å (of which 4 In are now 2.44 to 2.86 Å away), and lies 0.8 Å off the site, and one N atom has moved 0.9 Å towards the defect's site.", "By these energies the crystal can't form from N₂ at 1000 K and 1 bar (−1.03 eV for N), so the growth that needs the least of that gas is taken, whether or not it is the best.", "At a charge of +1, where it isn't stable, the last carriers may be the band's own, which only so small a cell holds near the defect. The size correction reaches 2.7 eV, so the energy at a charge of +4 and +3 is less sure. An electron that might trap itself beside it wasn't sought. Only the nearest neighbours are listed, so longer bonds may be left out.", "The remaining notes are on the crystal's structure and ground state.", "The crystal lies 13 meV per atom above another structure of this formula, a measured one (COD 1010169) in space group P6_3mc.", "The ground state's bands, in r²SCAN, touch or overlap only slightly, and that functional can close a real gap."]}, "run_times": {"this_property": ["Our DFT code, r²SCAN single point, 2 runs (2 atoms): 3 s (7×7×7 k-mesh) and 6 s (19×19×19 k-mesh) on 4 vCPUs (AMD EPYC).", "Our DFT code, HSE06 single point (2 atoms, 8×8×8 k-mesh): 4 s on 16 vCPUs (AMD EPYC).", "Our DFT code, HSE06 single point with band energies (2 atoms, 8×8×8 k-mesh, bands at 2 k-points): 9 s on 16 vCPUs (AMD EPYC).", "Our DFT code, r²SCAN single point with band energies (2 atoms, 8×8×8 k-mesh, bands at 4 k-points): 4 s on 4 vCPUs (AMD EPYC).", "Our DFT code, r²SCAN DFPT permittivity and Born charges with their ground state, stopped by an error (2 atoms, 6×6×6 k-mesh): 2 s on 16 vCPUs (AMD EPYC).", "Our DFT code, HSE06 DFPT permittivity and Born charges with their ground state (2 atoms, 6×6×6 k-mesh): 2.7 min on 16 vCPUs (Intel Xeon).", "Our DFT code, r²SCAN DFPT Γ-point phonons with their ground state (2 atoms, 6×6×6 k-mesh): 13 s on 4 vCPUs (AMD EPYC).", "pydefect, finite-size charge corrections, 24 runs: 2 s each on 4 vCPUs (AMD EPYC), summing to 48 s.", "Its runs, timed or not, include those on the perfect crystal, and any on an element, but not those behind its hull of competing phases."]}}